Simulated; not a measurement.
{"title": "On α-PdCl₂(110), one Pd atom takes 1 DME", "sort": "ligand addition", "process": "A model of a step in thermal atomic layer etching. Materials and reagents are varied systematically, so this pair needn't be a known or workable etch.", "surface": "α-PdCl₂(110). The reacting atom is one of the top Pd atoms, chosen for its low coordination. It starts with 4 Cl as neighbours, of which no Cl is terminal.", "notation": "Each energy is that of its equation's right side less the left, so it's negative where energy is released. What isn't in square brackets is a gas. DME is 1,2-dimethoxyethane.", "series": [{"series": "On chlorides, heavier halides and chlorinated surfaces, a metal atom takes 1 DME", "what_changes": "the surface", "here": "α-PdCl₂(110)"}, {"series": "On α-PdCl₂(110), one Pd atom takes 1 of a neutral base", "what_changes": "the ligand", "here": "DME"}], "method": {"slab": "The slab was cut from the crystal, at r²SCAN+rVV10's lattice, as a stoichiometric and nonpolar one whose ending the learned potential PET-MAD chose. Both its sides were relaxed in r²SCAN+rVV10 before its lowest atoms were held. For this record DFT relaxed all but the 20 held atoms of the slab's 72 (Pd₂₄Cl₄₈), in a periodic cell of 13.30 by 13.30 Å at 61° (1.55 nm²) that is 30 Å high.", "dft": "Plane-wave PAW DFT in our DFT code, with a cutoff of 570 eV (around which the plane waves fade out), a 2×2 mesh of k-points shifted from Γ by 0.5 and 0.5 of a step, Gaussian smearing of 0.02 eV and a dipole correction. Each gas is one molecule in a box, at the same cutoff. Structures were converged on r²SCAN+rVV10's own forces, to 0.03 eV/Å unless a doubt says otherwise, by our optimiser, in which a learned potential only chooses the next point. Each energy is then a single point with a search for lower electronic states, magnetic ones included. The values in HSE06-D3(BJ), rev-vdW-DF2 and RPBE are such single points on r²SCAN+rVV10's structures, and not those methods' own minima or saddles. RPBE has no dispersion term, so can put a state that dispersion binds, as it does a large adsorbed molecule, far too high.", "search": "Each changed surface was searched with the potential PET-MAD-S 1.6, learned from r²SCAN without spin, with D3(BJ) added, in 192 to 624 relaxations from random starts, short hot dynamics, ligands placed anew and hops of anions. Only forms in which every ligand is whole and bonded to the reacting atom, and no other metal atom has moved by over 1.6 Å, were counted. Those counts include a deeper search, from new starts and with more moves of anions, for the surface without its Pd atom and 2 Cl. The vacancy was also searched without the limit on moves. Molecules' shapes and spins were searched with the learned potential OrbMol-v2. DFT relaxed the lowest one or few of each, and its own lowest is given. A lower form may exist.", "crystal": "The bulk crystal is PdCl₂ in the space group Pnnm, relaxed in r²SCAN+rVV10, with a 6×2×6 mesh of k-points."}, "known_errors": ["This sort of step hasn't been checked against measurements on surfaces.", "A search with twice the effort and another seed led DFT to a form of one of the changed surfaces over 0.1 eV lower in 11 of 46 repeated cases (by up to 1.33 eV). Those repeats were made without any deeper search. On halides, slabs with 1.5 to 2.1 times the atoms changed 12 cases' energies by 0.076 eV on average (2.1% of their mean size), and by at most 0.22. VASP, on the same structures and where it found the same total moments, changed 26 cases' energies by 0.035 eV on average (1.3% of their mean size), and by at most 0.18. A finer k-mesh changed 24 cases' energies by 0.007 eV on average (0.2% of their mean size), and by at most 0.08.", "With two or more ligands on the atom, one search alone can miss a far lower form. ", "Molecules and crystals passed our check of the changes between like cases, against measured or tabulated enthalpies, which include the vibrations that these energies lack. r²SCAN+rVV10's mean errors, with their shares of the enthalpies' mean size, were 0.17 eV (5%) for 19 sublimations of halides, 0.10 eV (9%) for 13 gaseous dimers and adducts, 0.31 eV (33%) for 9 gas reactions that each exchange two to four F for Cl (half of it from InF₃ alone) and 0.33 eV (35%) for 4 reactions that form gaseous acetylacetonates. In the first two groups its values mostly lie above the enthalpies. On r²SCAN+rVV10's structures the four shares were 4, 8, 50 and 52% in HSE06-D3(BJ); 11, 10, 39 and 46% in rev-vdW-DF2; 43, 42, 41 and 53% in RPBE; 4, 5, 35 and 24% in ωB97M-V.", "Energies are electronic ones, extrapolated to no smearing, with no zero-point, thermal or entropy terms and no spin–orbit coupling. They hold for this slab and coverage, and the slab's size wasn't varied for this case.", "These are differences between minima. No barrier was calculated, nor any decomposition of the ligands, and each gas is the one written molecule, though some would condense or form larger ones."], "values": [{"quantity": "energy to take up the last ligand", "definition": "[the starting surface] + DME → [the surface with 1 DME on its Pd atom]", "eV": {"r²SCAN+rVV10": 0.07, "HSE06-D3(BJ)": 0.4, "rev-vdW-DF2": 0.19, "RPBE": 1.17}, "agreement": "The 3 methods with dispersion agree on the sign, and span 0.33 eV. RPBE, without dispersion, has the same sign as r²SCAN+rVV10."}, {"quantity": "energy for the atom to leave with its ligands", "definition": "[the surface with 1 DME on its Pd atom] → [the surface without its Pd atom and 2 Cl] + PdCl₂(DME)", "eV": {"r²SCAN+rVV10": 3.17, "HSE06-D3(BJ)": 3.32, "rev-vdW-DF2": 2.62, "RPBE": 0.11}, "agreement": "The 3 methods with dispersion agree on the sign, and span 0.70 eV, or 22% of r²SCAN+rVV10's value. RPBE, without dispersion, has the same sign as r²SCAN+rVV10."}, {"quantity": "energy for the atom to leave as its plain halide", "definition": "[the starting surface] → [the surface without its Pd atom and 2 Cl] + PdCl₂", "eV": {"r²SCAN+rVV10": 5.25, "HSE06-D3(BJ)": 5.58, "rev-vdW-DF2": 4.62, "RPBE": 2.37}, "agreement": "The 3 methods with dispersion agree on the sign, and span 0.96 eV, or 18% of r²SCAN+rVV10's value. RPBE, without dispersion, has the same sign as r²SCAN+rVV10."}, {"quantity": "energy of the whole removal from this site", "definition": "[the starting surface] + DME → [the surface without its Pd atom and 2 Cl] + PdCl₂(DME)", "eV": {"r²SCAN+rVV10": 3.24, "HSE06-D3(BJ)": 3.72, "rev-vdW-DF2": 2.8, "RPBE": 1.29}, "agreement": "The 3 methods with dispersion agree on the sign, and span 0.92 eV, or 28% of r²SCAN+rVV10's value. RPBE, without dispersion, has the same sign as r²SCAN+rVV10."}, {"quantity": "energy of the vacancy's healing", "definition": "[the surface without its Pd atom and 2 Cl] → [the surface without its Pd atom and 2 Cl, with its other metal atoms free to change sites]", "eV": {"r²SCAN+rVV10": -1.26, "HSE06-D3(BJ)": -1.17, "rev-vdW-DF2": -1.23, "RPBE": -1.37}, "agreement": "The 3 methods with dispersion agree on the sign, and span 0.09 eV, or 7% of r²SCAN+rVV10's value. RPBE, without dispersion, has the same sign as r²SCAN+rVV10."}, {"quantity": "energy of the whole removal from the bulk crystal", "definition": "[one Pd atom's share of the bulk crystal] + DME → PdCl₂(DME)", "eV": {"r²SCAN+rVV10": 0.94, "HSE06-D3(BJ)": 1.18, "rev-vdW-DF2": 0.87, "RPBE": 0.39}, "agreement": "The 3 methods with dispersion agree on the sign, and span 0.31 eV, or 33% of r²SCAN+rVV10's value. RPBE, without dispersion, has the same sign as r²SCAN+rVV10."}], "notes": ["In the search for the surface with 1 DME on its Pd atom, the learned potential met a form 0.99 eV below its own lowest, in which a ligand was no longer bonded to the reacting atom, and which DFT didn't calculate (DFT met a form 0.56 eV lower in which a ligand was no longer bonded to the reacting atom). That form was passed over, so the state may be metastable.", "For PdCl₂, a form whose total moment is 2 μB smaller lies only 0.21 eV higher in r²SCAN+rVV10. The other methods didn't calculate it.", "The energies of leaving and removal are to the vacancy at the atom's own site. Adding the energy of healing gives them once its neighbours have moved."], "states": {"about": "All of these are r²SCAN+rVV10's, unless a key names another method. An atom's number is its place in the cell, and a bonded neighbour is any atom within about 1.3 times the sum of the covalent radii. Atoms' moments are Hirshfeld's. A slab's gap and edges are those of the whole thin slab at its k-points, surface states and underside included, so they aren't the material's own. Those points omit Γ, so they can overstate even the slab's gap, and serve only to compare states. Where a molecule has no bound empty level, its LUMO is a state of its box. The dipole is the whole cell's, and is positive where its positive end is on top. Numbers differ from state to state. Positions are those of the reacting atom, its ligands and their bonded neighbours, or of the atoms around a vacancy, with the vacuum along +z.", "each": [{"state": "the starting surface", "formula": "Pd₂₄Cl₄₈", "bonded_neighbours_Å": {"Pd15": "Cl58 2.31, Cl59 2.31, Cl60 2.31, Cl69 2.31"}, "bonds_that_tie_it_to_the_surface_Å": {"Pd15": [2.31, 2.31, 2.31, 2.31]}, "bader_charges_e": {"Pd15": 0.69}, "gap_eV": {"r²SCAN+rVV10": 1.17, "HSE06-D3(BJ)": 2.55}, "band_edges_from_the_vacuum_eV": {"r²SCAN+rVV10": {"highest_filled": -6.67, "lowest_empty": -5.5}, "HSE06-D3(BJ)": {"highest_filled": -7.51, "lowest_empty": -4.96}}, "dipole_e_Å": 0.0, "positions_Å": "Pd15 13.48 4.01 14.07; Cl58 12.97 1.76 14.23; Cl59 11.26 4.66 14.22; Cl60 13.98 6.27 14.00; Cl69 15.70 3.36 14.00"}, {"state": "the surface with 1 DME on its Pd atom", "formula": "Pd₂₄C₄H₁₀O₂Cl₄₈", "other_starts_relaxed_by_dft_lie_higher_by_eV": [0.07, 0.1], "bonded_neighbours_Å": {"Pd15": "O77 2.11, O73 2.12, Cl58 2.27, Cl59 2.28"}, "bonds_that_tie_it_to_the_surface_Å": {"Pd15": [2.27, 2.28]}, "ligands'_bonds_to_metal_atoms_Å": ["DME: O73–Pd15 2.12, O77–Pd15 2.11"], "rise_from_its_starting_place_Å": 1.4, "bader_charges_e": {"Pd15": 0.81, "O73": -1.07, "O77": -1.07, "sum over the ligands": 0.26}, "gap_eV": {"r²SCAN+rVV10": 1.03, "HSE06-D3(BJ)": 2.35}, "band_edges_from_the_vacuum_eV": {"r²SCAN+rVV10": {"highest_filled": -4.97, "lowest_empty": -3.95}, "HSE06-D3(BJ)": {"highest_filled": -5.77, "lowest_empty": -3.42}}, "dipole_e_Å": 1.45, "positions_Å": "Pd15 12.90 3.52 15.46; Cl58 12.89 1.76 14.03; Cl59 11.24 4.59 14.32; O73 13.22 4.92 17.02; C74 12.68 6.25 17.16; C75 14.66 4.86 17.14; C76 14.96 3.46 17.59; O77 14.33 2.55 16.68; C78 14.04 1.26 17.26; H79 11.61 6.18 16.94; H80 12.83 6.56 18.20; H81 13.16 6.93 16.47; H82 15.11 5.10 16.17; H83 14.99 5.58 17.89; H84 16.04 3.27 17.58; H85 14.56 3.28 18.59; H86 13.37 1.38 18.11; H87 13.58 0.66 16.48; H88 14.98 0.81 17.57"}, {"state": "DME", "formula": "C₄H₁₀O₂", "bader_charges_e": {"O5": -1.12}}, {"state": "the surface without its Pd atom and 2 Cl", "formula": "Pd₂₃Cl₄₆", "other_starts_relaxed_by_dft_lie_higher_by_eV": [0.06, 0.14, 0.23, 0.41], "bonded_neighbours_Å": {"Cl57": "Pd16 2.24", "Cl66": "Pd21 2.24", "Pd16": "Cl57 2.24, Cl60 2.31, Cl59 2.38, Cl41 2.42", "Pd21": "Cl66 2.24, Cl65 2.31, Cl62 2.38, Cl40 2.42"}, "gap_eV": {"r²SCAN+rVV10": 0.56, "HSE06-D3(BJ)": 1.68}, "dipole_e_Å": -0.51, "positions_Å": "Pd16 12.09 7.14 13.87; Pd21 15.55 1.28 13.87; Cl57 14.22 6.67 14.40; Cl66 16.16 3.37 14.40"}, {"state": "PdCl₂(DME)", "formula": "PdC₄H₁₀O₂Cl₂", "other_starts_relaxed_by_dft_lie_higher_by_eV": [0.08, 0.89, 0.92], "bonded_neighbours_Å": {"Pd1": "O8 2.14, O4 2.14, Cl3 2.23, Cl2 2.23"}, "bader_charges_e": {"Pd1": 0.72, "Cl2": -0.47, "Cl3": -0.47, "O4": -1.08, "O8": -1.08}, "homo_lumo_gap_eV": {"r²SCAN+rVV10": 2.08, "HSE06-D3(BJ)": 3.48}, "positions_Å": "Pd1 10.34 9.81 8.20; Cl2 9.76 11.95 8.45; Cl3 12.51 10.29 8.34; O4 8.31 9.13 8.07; C5 7.29 9.96 7.48; C6 8.35 7.82 7.50; C7 9.44 7.05 8.18; O8 10.68 7.72 7.90; C9 11.80 7.06 8.51; H10 7.37 10.93 7.97; H11 7.48 10.07 6.41; H12 6.32 9.50 7.66; H13 8.54 7.90 6.42; H14 7.38 7.33 7.66; H15 9.28 7.03 9.26; H16 9.48 6.03 7.79; H17 11.68 7.03 9.59; H18 12.68 7.66 8.25; H19 11.88 6.05 8.10"}, {"state": "PdCl₂", "formula": "PdCl₂", "other_starts_relaxed_by_dft_lie_higher_by_eV": [0.21], "bonded_neighbours_Å": {"Pd1": "Cl2 2.18, Cl3 2.18"}, "bader_charges_e": {"Pd1": 0.68, "Cl3": -0.34}, "moments_muB": {"molecule": 2.0, "Pd1": 1.11, "Cl2": 0.44, "Cl3": 0.44}}, {"state": "the surface without its Pd atom and 2 Cl, with its other metal atoms free to change sites", "formula": "Pd₂₃Cl₄₆", "other_starts_relaxed_by_dft_lie_higher_by_eV": [0.2], "bonded_neighbours_Å": {"Pd7": "Cl54 2.34, Cl42 2.34, Cl66 2.35, Cl57 2.35", "Cl66": "Pd21 2.31, Pd7 2.35", "Cl57": "Pd16 2.31, Pd7 2.35", "Pd21": "Cl66 2.31, Cl40 2.32, Cl62 2.32, Cl65 2.35", "Pd16": "Cl57 2.31, Cl41 2.32, Cl59 2.32, Cl60 2.35"}, "gap_eV": {"r²SCAN+rVV10": 1.15, "HSE06-D3(BJ)": 2.52}, "dipole_e_Å": -0.06}]}, "run_times": ["r²SCAN+rVV10 relaxation in our DFT code, with the learned potential PET-MAD choosing the steps, 12 runs (69 to 88 atoms): 73 to 488 s each on 16 vCPUs (AMD EPYC, Intel Xeon).", "r²SCAN+rVV10 single point in our DFT code, with a search for lower electronic states, 12 runs (69 to 88 atoms): 281 to 1,047 s each on 16 vCPUs (AMD EPYC, AMD EPYC 9755, Intel Xeon, Intel Xeon 6975P-C).", "search for low forms with the learned potential PET-MAD and D3(BJ), 5 runs (69 to 88 atoms): 975 to 2,567 s each on 16 vCPUs (AMD EPYC, Intel Xeon).", "search for low forms with the learned potential PET-MAD and D3(BJ) (72 atoms): 935 s on 32 vCPUs (AMD EPYC).", "rev-vdW-DF2 single point in our DFT code, with a search for lower electronic states, 4 runs (69 to 88 atoms): 170 to 320 s each on 16 vCPUs (AMD EPYC).", "RPBE single point in our DFT code, with a search for lower electronic states, 4 runs (69 to 88 atoms): 154 to 401 s each on 16 vCPUs (AMD EPYC, Intel Xeon).", "HSE06-D3(BJ) single point in our DFT code, with a search for lower electronic states, 2 runs (69 to 72 atoms): 30 to 31 s each on one H200.", "HSE06-D3(BJ) single point in our DFT code, with a search for lower electronic states, 2 runs (69 to 88 atoms): 41 to 82 s each on one H100.", "search for a molecule's low forms with the learned potential OrbMol-v2, 3 runs (3 to 19 atoms): 14 to 54 s each on 8 vCPUs (AMD EPYC, Intel Xeon).", "r²SCAN+rVV10 relaxation of a molecule in our DFT code, with the learned potential OrbMol-v2 choosing the steps, 7 runs (3 to 19 atoms): 16 to 479 s each on 16 vCPUs (AMD EPYC, Intel Xeon).", "r²SCAN+rVV10 single point of a molecule in our DFT code, with a search for lower electronic states, 3 runs (3 to 16 atoms): 47 to 174 s each on 8 vCPUs (AMD EPYC).", "rev-vdW-DF2 single point of a molecule in our DFT code, with a search for lower electronic states, 2 runs (3 to 16 atoms): 30 to 48 s each on 8 vCPUs (AMD EPYC).", "RPBE single point of a molecule in our DFT code, with a search for lower electronic states, 2 runs (3 to 16 atoms): 15 to 41 s each on 8 vCPUs (AMD EPYC).", "HSE06-D3(BJ) single point of a molecule in our DFT code, with a search for lower electronic states, 2 runs (3 to 16 atoms): 13 to 18 s each on one H200.", "ωB97M-V single point of a molecule in our DFT code, with a search for lower electronic states, 2 runs (3 to 16 atoms): 20 to 37 s each on one H200.", "r²SCAN+rVV10 single point of a molecule in our DFT code, with a search for lower electronic states, 4 runs (19 atoms): 131 to 188 s each on 16 vCPUs (AMD EPYC 9755, Intel Xeon).", "rev-vdW-DF2 single point of a molecule in our DFT code, with a search for lower electronic states (19 atoms): 64 s on 16 vCPUs (Intel Xeon).", "RPBE single point of a molecule in our DFT code, with a search for lower electronic states (19 atoms): 46 s on 16 vCPUs (Intel Xeon).", "HSE06-D3(BJ) single point of a molecule in our DFT code, with a search for lower electronic states (19 atoms): 11 s on one H100.", "ωB97M-V single point of a molecule in our DFT code, with a search for lower electronic states (19 atoms): 28 s on one H100.", "r²SCAN+rVV10 single point of the bulk crystal in our DFT code, with a search for lower electronic states (6 atoms): 10 s on 16 vCPUs (AMD EPYC).", "rev-vdW-DF2 single point of the bulk crystal in our DFT code, with a search for lower electronic states (6 atoms): 7 s on 16 vCPUs (AMD EPYC).", "RPBE single point of the bulk crystal in our DFT code, with a search for lower electronic states (6 atoms): 5 s on 16 vCPUs (AMD EPYC).", "HSE06-D3(BJ) single point of the bulk crystal in our DFT code, with a search for lower electronic states (6 atoms): 12 s on one H200."]}